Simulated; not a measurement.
{"material": "amorphous C₅₉Si₂₃N₁₈ at 2.581 g/cm³", "family": "covalent amorphous films", "design": {"base": "C", "second": "Si", "second_percent": 23, "third": "N", "third_percent": 18, "fourth": null, "fourth_percent": 0, "packing": 84}, "nominal_atomic_percent": {"C": 59.0, "N": 18.0, "Si": 23.0}, "method": "Learned potentials (NEPs) cooled 6 melts of about 100 atoms (starting temperature 4000 to 4300 K) at 8.8 to 38 K/ps, at the design's density. Of several coolings of each, the amorphous one of lowest energy was annealed by the learned potential PET-MAD. The amorphous ones were 4 from NEP89. r²SCAN+rVV10 then relaxed each glass's atoms at 0 K. Springs hindered gas molecules from forming while it was hot, and where there is Si they also hinder any O from bonding to C or H. The density is an input. So fast a quench leaves far more dangling bonds than a real film has, and the composition may really crystallise or unmix. VASP then calculated the cells in r²SCAN+rVV10 at one k-point, without spin. A learned potential proposes how the ions follow a strain or a field, and directions in which it slides are pinned. That can leave one cell's modulus a fifth too high. The moduli are Voigt's averages, an upper bound. Neighbours are counted within 0.4 Å of the sum of their covalent radii but not across four-membered rings, and their means are over the atoms other than hydrogen. The mean bond length averages each kind of bond's median, and leaves out bonds to hydrogen. The formation energy is from the elements' crystals and molecules, with no correction. The electrons' responses are plain r²SCAN's. The spectrum is of independent electrons on a finer mesh, with the empty bands raised by HSE06's shift. The index is at 633 nm, from ε∞ in a finite field, with that spectrum's dispersion.", "check_against_measurements": {"summary": "Against measurements on deposited films, at their measured densities, this method's mean error, and its root-mean-square error in a change, were: Young's modulus 15% high and 31% (9 cases, and 4 with no value); index 31% high and 76% (10 cases, and 7 with no value); dielectric constant κ 4% low and 23% (13 cases, and 1 with no value). Over amorphous materials of all sorts, they were 1% high and 2% for 50 bond lengths, and 1% high and 13% for 53 coordination numbers. The index did no better than predicting no change. No formation energy or thermal conductivity was compared.", "properties": {"Young's modulus": {"bar": "missed, with an error in a change of 31%, against a bar of 22% and 143% for predicting no change", "least_change_taken_as_resolved": "37%"}, "dielectric constant κ": {"bar": "missed, with an error in a change of 23%, against a bar of 15% and 40% for predicting no change", "least_change_taken_as_resolved": "27%"}, "mean bond length": {"bar": "missed, with an error in a change of 2.7% among films, against a bar of 2% and 22% for predicting no change", "least_change_taken_as_resolved": "4%"}, "mean coordination number": {"bar": "missed, with an error in a change of 13% (15% among films), against a bar of 10% and 69% for predicting no change", "least_change_taken_as_resolved": "17%"}}, "failed": {"refractive index": "an error in a change of 76%, against a bar of 3.5% and 18% for predicting no change"}}, "density_g_per_cm3": {"mean": 2.581, "standard_error": 0.0, "cells": 4}, "youngs_modulus_gpa": {"mean": 253.295, "standard_error": 7.464, "cells": 4}, "mean_coordination": {"mean": 3.345, "standard_error": 0.017, "cells": 4}, "mean_bond_length_angstrom": {"mean": 1.647, "standard_error": 0.003, "cells": 4}, "formation_energy_ev_per_atom": {"mean": 0.052, "standard_error": 0.022, "cells": 4}, "pressure_gpa": {"mean": -2.309, "standard_error": 1.012, "cells": 4}, "neighbours": {"C": {"C": {"number": 2.517, "median_distance_angstrom": 1.446}, "N": {"number": 0.03, "median_distance_angstrom": 1.393}, "Si": {"number": 0.644, "median_distance_angstrom": 1.893}}, "N": {"C": {"number": 0.097, "median_distance_angstrom": 1.393}, "Si": {"number": 2.903, "median_distance_angstrom": 1.75}}, "Si": {"C": {"number": 1.652, "median_distance_angstrom": 1.893}, "N": {"number": 2.272, "median_distance_angstrom": 1.75}, "Si": {"number": 0.087, "median_distance_angstrom": 2.367}}}, "notes_on_the_results": {"remarks": ["2 of the 6 melts ended with crystallites or stacked layers, and are left out.", "Cell 1 gave no response to a field. Its ε∞ was very uneven or far too large, as a level in the gap can make it, and is left out.", "Cell 3 gave no response to a field. Its gap in r²SCAN is under 0.25 eV, which is too narrow for a finite field.", "HSE06's highest filled and lowest empty levels at Γ, which may be a defect's, lie 0.62, 0.48 eV apart in the cells. It puts the six levels on each side of the gap 0.56 eV further apart, on average, than r²SCAN does."]}, "run_times": ["melt and quenches on learned NEPs in LAMMPS, and an anneal on PET-MAD-S 1.6, 6 runs (100 atoms): 3,782 to 4,626 s each on 4 vCPUs (AMD EPYC).", "r²SCAN+rVV10 relaxation in VASP, 4 runs (100 atoms): 360 to 1,020 s each on 16 vCPUs (AMD EPYC).", "r²SCAN response to a field in VASP (100 atoms): 991 s on 16 vCPUs (Intel Xeon).", "r²SCAN+rVV10 force constants in VASP (100 atoms): 415 s on 16 vCPUs (AMD EPYC).", "r²SCAN+rVV10 elastic constants in VASP, 4 runs (100 atoms): 696 to 1,994 s each on 16 vCPUs (AMD EPYC, Intel Xeon).", "HSE06 levels in VASP, 2 runs (100 atoms): 71 to 91 s each on 16 vCPUs (AMD EPYC, Intel Xeon).", "r²SCAN optical spectrum in VASP, 2 runs (100 atoms): 241 to 463 s each on 16 vCPUs (AMD EPYC, Intel Xeon).", "r²SCAN response to a field in VASP, with no result: 44 s on 16 vCPUs (AMD EPYC)."]}